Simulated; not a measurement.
{"material": "amorphous Sn₇₃Ga₁₇In₁₀ oxide", "nominal_atomic_percent": {"Ga": 5.93, "In": 3.49, "O": 65.1, "Sn": 25.48}, "how_its_cells_were_made": "The learned potential PET-MAD-S 1.6 cooled 6 melts of about 101 atoms (starting temperature 3200 to 3700 K) at 71 to 240 K/ps, with its pressure corrected to DFT's, to 45% of their starting temperature, and then to 300 K in a few ps. VASP, in r²SCAN+rVV10 without spin, then relaxed each glass's atoms and volume at 0 K. Springs kept the hot anions from pairing. So fast a quench leaves more disorder than a real glass has, and the composition may really crystallise or unmix.", "cell": "Number 3 of 6. One cell's values scatter about the glass's.", "atoms_in_the_cell": {"Ga": 6, "In": 2, "O": 64, "Sn": 26}, "structure": {"method": "A learned potential's quench, last relaxed in r²SCAN+rVV10 by our DFT code.", "cubic_cell_side_angstrom": 11.045, "positions_angstrom": {"Ga": [[0.63, 6.17, 8.9], [2.31, 3.5, 6.38], [5.94, 10.97, 5.27], [3.38, 10.76, 8.95], [2.77, 9.53, 4.57], [3.66, 7.93, 1.97]], "In": [[6.48, 5.82, 1.82], [2.4, 2.45, 1.42]], "O": [[8.67, 4.88, 5.73], [1.88, 10.47, 9.99], [3.01, 9.67, 7.55], [8.32, 9.78, 7.81], [4.6, 9.66, 5.1], [6.52, 6.44, 6.37], [4.37, 6.25, 1.61], [9.0, 3.48, 8.03], [0.84, 6.77, 7.13], [10.12, 1.37, 9.07], [6.4, 5.56, 10.77], [8.97, 1.06, 6.27], [4.1, 9.46, 1.17], [10.95, 10.2, 7.24], [3.52, 3.98, 7.68], [3.57, 6.75, 6.1], [10.3, 10.45, 4.24], [9.99, 4.48, 2.85], [5.53, 0.45, 6.98], [10.4, 5.46, 9.92], [7.87, 5.84, 8.37], [2.69, 3.21, 3.48], [7.35, 5.13, 3.59], [1.41, 8.67, 5.48], [6.4, 1.52, 0.32], [5.89, 3.63, 8.73], [0.81, 10.61, 1.28], [7.53, 10.12, 4.93], [0.67, 6.23, 3.55], [5.5, 1.41, 4.29], [7.54, 10.36, 10.46], [1.14, 7.91, 9.36], [4.12, 1.43, 2.05], [3.78, 3.71, 10.9], [6.24, 3.25, 6.1], [8.91, 7.9, 6.15], [5.99, 8.68, 7.59], [7.18, 1.39, 8.73], [9.0, 10.03, 1.94], [2.05, 5.2, 9.69], [8.09, 2.02, 3.15], [6.97, 8.44, 1.25], [5.02, 10.33, 9.72], [1.53, 4.45, 1.55], [1.61, 4.72, 5.28], [8.55, 6.09, 1.17], [5.89, 3.71, 1.75], [1.06, 2.9, 7.65], [2.24, 0.05, 3.98], [8.94, 7.62, 3.48], [0.54, 2.02, 2.58], [9.75, 1.22, 0.65], [8.04, 3.55, 10.67], [10.5, 2.99, 5.04], [6.34, 7.77, 4.07], [3.67, 1.56, 8.8], [1.48, 2.18, 10.61], [8.38, 7.67, 9.81], [10.52, 7.87, 0.97], [10.39, 9.79, 10.26], [2.22, 7.44, 0.83], [6.37, 10.78, 2.4], [3.38, 2.06, 5.96], [3.03, 7.92, 3.66]], "Sn": [[7.9, 6.59, 4.89], [5.92, 3.57, 10.75], [7.56, 9.2, 3.1], [4.94, 2.4, 7.36], [7.37, 4.28, 7.29], [7.81, 7.77, 7.85], [5.14, 7.85, 5.87], [6.22, 1.82, 2.37], [10.22, 2.27, 7.15], [8.39, 1.63, 10.24], [9.39, 10.18, 6.01], [8.84, 8.96, 0.2], [1.81, 6.72, 5.16], [10.43, 0.37, 2.54], [0.76, 3.89, 3.55], [2.82, 5.51, 0.51], [10.14, 6.47, 2.33], [1.02, 8.89, 0.08], [3.5, 1.5, 4.03], [5.81, 10.18, 0.56], [0.24, 0.58, 10.48], [8.48, 5.55, 10.28], [2.49, 3.23, 9.25], [6.62, 10.58, 8.46], [8.69, 3.59, 4.15], [1.24, 8.81, 7.52]]}}, "density": {"method": "The volume that VASP's r²SCAN+rVV10 gave after the learned potential's quench.", "known_error": "It was 4% from the measured density (root mean square) in 45 oxide glasses and dense films.", "g_per_cm3": 5.86}, "thermal_conductivity": {"method": "Calculated by the harmonic theory of Allen and Feldman, in r²SCAN+rVV10 without spin, by our plane-wave PAW DFT code. That relaxed the cell's atoms again at its volume, to 0.003 eV/Å, and found its force constants by perturbation theory, at 500 eV and Γ. They were interpolated to 4×4×4 wavevectors, with the long-ranged forces of the Born charges. A mode's diffusivity sums its couplings to the others by the heat flux, and we gave that sum's delta function a Gaussian's standard deviation of 1.1 meV, which is four spacings of the lower half of the modes. The modes have Bose–Einstein statistics, and the structure is frozen at every temperature. Anharmonicity, the long free paths of sound waves, any electrons' heat and a film's interfaces are left out.", "known_error": "It usually reads low, and it failed its check on films. For about 55 bulk oxide glasses at room temperature, it gave a median 0.8 of the measured value, and 0.65 to 1.1 for eight in ten. About a quarter of those were measured as diffusivities, which we multiplied by our own heat capacities. For 19 oxide and nitride films the median was 0.8 too, but that range was 0.5 to 1.6, and it predicted the changes between one laboratory's films no better than assuming none. In–Zn and In–Ga–Zn oxides read 0.45 to 0.75, and no oxide of Hf or Zr could be checked. Other temperatures are nearly unchecked, and the cold values can be much lower still, as Si₃N₄'s was at 100 K.", "cautions": ["Some of these results are doubtful; see the notes after them."], "at_300_k_w_per_m_k": 0.676, "along_x_y_and_z_at_300_k_w_per_m_k": [0.607, 0.688, 0.734], "by_temperature_w_per_m_k": {"100 K": 0.378, "150 K": 0.496, "200 K": 0.578, "250 K": 0.635, "300 K": 0.676, "400 K": 0.727, "500 K": 0.756, "600 K": 0.773}, "notes_on_the_results": {"cautions": ["In this cell, some interpolated modes away from Γ are imaginary, and are left out."]}}, "dielectric_response": {"method": "Perturbation theory in r²SCAN+rVV10 by our DFT code, on a shifted 2×2×2 mesh, with the ions' part from the harmonic modes at Γ. One soft mode can dominate that part in a cell.", "known_error": "These weren't themselves checked against measurements. In 356 oxide cells both constants were a median 2% above those of a method in VASP, whose static constant erred by about 25% against measured oxides. That one was 1.6 to 1.8 times too high for five of nine films with much La or Zr, and only 0.4 to 0.6 of the four highest measured constants, those of Nb₂O₅, SrTa₂O₆, LaLuO₃ and a bismuth borate.", "electronic_dielectric_constant": 3.95, "static_dielectric_constant": 13.1, "mean_born_charges_e": {"Ga": 2.88, "In": 3.35, "O": -2.0, "Sn": 4.01}}, "notes_on_the_results": {"remarks": ["1 of the 6 melts showed Bragg peaks at first, and ended amorphous only when cooled again, faster."]}, "run_times": ["r²SCAN+rVV10 relaxation, perturbation theory with a field and Allen–Feldman sums in our DFT code (98 atoms): 751 s on 16 vCPUs (AMD EPYC)."]}